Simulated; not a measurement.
{"formula": "MoIr2Pt", "space_group": "Ama2", "property": "relaxed structure and formation energy", "method": {"name": "r²SCAN", "program": "dft", "known_error": "On alloys and other crystals with few anions or none in our tests, it missed measured formation enthalpies by 0.05 eV per atom and volumes by 1.5% on average. Its competing phases and elements may have used any of our builds. Put on one zero, their energies agreed within 0.13 meV per atom in nine of ten, but about one magnetic run in fifty ended in another state."}, "notes": ["A learned potential took the relaxation's first steps, and DFT finished it. No distortion of lower symmetry was looked for, except any that an order of spins or orbitals brings, so the crystal may be unstable against one.", "The values with spin–orbit coupling rest on a further run, with no atom moved. All the others leave it out.", "The hull is built from a list of measured and predicted phases of these elements, in the same method. Most of those were relaxed by a learned potential and then loosely by DFT, which in a few left the potential's cell as it was.", "In our tests the cohesive energies of 22 transition metals missed by 0.4 eV per atom on average, and a compound carries its elements' errors in proportion.", "The states at the Fermi level are averaged over about 0.1 eV.", "A label such as Ir1 counts that element's sites, in the structure's order.", "The formation energy is relative to bcc Mo, fcc Ir and fcc Pt.", "Our list of phases has no other structure of this formula, so none was compared."], "values": {"formation_energy_eV_per_atom": -0.27, "energy_above_hull_meV_per_atom": 76, "cohesive_energy_eV_per_atom": 6.66, "band_gap_eV": 0.0, "states_at_fermi_level_per_eV_per_atom": 0.71, "unenhanced_sommerfeld_coefficient_mJ_per_K2_per_mol_of_atoms": 1.67, "density_g_per_cm3": 19.14, "volume_Å3_per_atom": 14.65, "magnetic_order": "none", "formation_energy_with_spin_orbit_eV_per_atom": -0.265, "band_gap_with_spin_orbit_eV": 0.0, "states_at_fermi_level_with_spin_orbit_per_eV_per_atom": 0.72, "dimensions_of_bonding": 3, "is_polar": true, "nearest_neighbours_Å": {"Ir–Ir": 2.7, "Mo–Ir": 2.71, "Ir–Pt": 2.72}, "neighbours": {"Mo": "8 Ir at 2.71 to 2.79 Å and 4 Pt (2 at 2.72, 1 at 2.74 and 1 at 2.79 Å) [anticuboctahedron]", "Ir1": "4 Mo (2 at 2.71, 1 at 2.73 and 1 at 2.79 Å), 4 Pt (1 at 2.72, 2 at 2.75 and 1 at 2.81 Å) and 4 Ir (3 at 2.73 and 1 at 2.80 Å) [anticuboctahedron]", "Ir2": "6 Ir (2 at 2.70, 3 at 2.73 and 1 at 2.80 Å), 2 Pt at 2.75 and 2.77 Å and 4 Mo (2 at 2.75, 1 at 2.76 and 1 at 2.77 Å) [anticuboctahedron]", "Pt": "6 Ir at 2.72 to 2.81 Å, 4 Mo (2 at 2.72, 1 at 2.74 and 1 at 2.79 Å) and 2 Pt at 2.75 Å [anticuboctahedron]"}, "shortest_distances_of_other_pairs_Å": {"Mo–Mo": 3.86}, "lowest_mixture_of_other_formulas": [{"formula": "MoIr3", "space_group": "P6_3/mmc", "share_of_atoms": 0.667, "formation_energy_eV_per_atom": -0.36, "structure_is_from": "the Materials Project"}, {"formula": "MoPt4", "space_group": "I4/m", "share_of_atoms": 0.208, "formation_energy_eV_per_atom": -0.279, "structure_is_by_analogy": true}, {"formula": "MoPt2", "space_group": "Immm", "share_of_atoms": 0.125, "formation_energy_eV_per_atom": -0.387, "structure_is_from": "the Materials Project"}], "energy_above_that_mixture_meV_per_atom": 76}, "structure": {"cell": {"a": 4.431, "b": 9.589, "c": 5.517}, "sites": [["Mo", "4b", 0.25, 0.1689, 0], ["Ir", "4b", 0.25, 0.1677, 0.4948], ["Ir", "4b", 0.25, 0.4199, 0.7508], ["Pt", "4b", 0.25, 0.4152, 0.2531]], "relaxed_in": "r²SCAN", "before_relaxation": {"source": "a calculated one from the Open Quantum Materials Database", "space_group": "Ama2", "cell": {"a": 4.453, "b": 9.65, "c": 5.555}, "sites": [["Mo", "4b", 0.25, 0.1685, 0], ["Ir", "4b", 0.25, 0.1677, 0.4947], ["Ir", "4b", 0.25, 0.4197, 0.7505], ["Pt", "4b", 0.25, 0.4151, 0.2527]]}}, "notes_on_the_results": {"notes": ["No lower state came from starting with parallel or opposed spins."]}, "run_times": {"relaxation_and_ground_state": ["The learned potential PET-MAD, first guess at the structure, which DFT may not use (8 atoms): 12 s on 4 vCPUs (Intel Xeon).", "r²SCAN single point, 17 runs (8 atoms): from 15 s (256 k-points, light settings) to 45 s (256 k-points, spin-polarised, light settings) on 4 vCPUs (Intel Xeon), summing to 7.2 min.", "r²SCAN single point, 4 runs (16 atoms, spin-polarised, light settings): from 20 s (128 k-points) to 44 s (160 k-points) on 16 vCPUs (Intel Xeon), summing to 2.3 min.", "r²SCAN relaxation, 2 runs (8 atoms): 13 s (336 k-points, 5 steps) and 16 s (768 k-points, 4 steps) on 16 vCPUs.", "r²SCAN single point with band energies (8 atoms, 360 k-points, bands at 311 k-points): 13 s on 16 vCPUs (AMD EPYC).", "r²SCAN single point with density of states (8 atoms, 189 k-points, 1,512-point k-mesh for the density of states): 29 s on 16 vCPUs (Intel Xeon).", "r²SCAN+SOC single point with density of states (8 atoms, 189 k-points, 1,512-point k-mesh for the density of states): 48 s on 16 vCPUs (Intel Xeon).", "Together these used 99 vCPU-minutes."]}}